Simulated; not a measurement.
{"formula": "P2TeO6F2", "space_group": "P-3", "property": "Seebeck coefficient against doping and temperature", "of": {"carriers": "electrons"}, "method": {"name": "Boltzmann equation at a constant relaxation time, on r²SCAN's bands with spin–orbit coupling and without rVV10", "program": "The DFT code and BoltzTraP2 26.3.1", "known_error": "In our only tests with gaps over 1 eV in r²SCAN, on three oxides and TiCoSb, whose gaps reach 2.2 eV, it fell short of all 14 measured coefficients, typically by a third."}, "notes": ["BoltzTraP2 interpolated the bands from 68 k-points that symmetry leaves distinct, and misses further points near the edges by about 1 meV.", "Each mass is that of one parabolic band with as many electrons and the same conductivity or Seebeck coefficient.", "The values without an axis are for grains of all orientations side by side.", "While one sign of carrier conducts, the coefficient depends on how the relaxation time changes with energy, and not on its length. The second set of values has scattering in proportion to the density of states, which in doped crystals missed measurements by more, nearly always falling short, and sometimes had the wrong sign.", "The highest power factor is sought among the dopings of 10¹⁷ to 10²¹ per cm³ that give the coefficient the carriers' own sign, and leave the Fermi level within 0.5 eV of the gap.", "Doping only moves the Fermi level in the static crystal's bands, which is crude at 10²¹ per cm³. Phonon drag and polarons are left out, and whether the crystal can be so doped or so heated isn't calculated.", "The remaining notes are on the crystal's structure and ground state.", "The gap in r²SCAN+rVV10 is typically 20 to 30% too narrow, by our tests.", "With spin–orbit coupling a gap in r²SCAN+rVV10 is usually too narrow, so it needn't be nearer the real one than the gap without."], "caution": "Some of these results are doubtful; see the notes after them.", "structure": {"cell": {"a": 5.115, "c": 6.821}, "sites": [["P", "2d", "1/3", "2/3", 0.2451], ["Te", "1a", 0, 0, 0], ["O", "6g", 0.0611, 0.3679, 0.1848], ["F", "2d", "1/3", "2/3", 0.4712]], "relaxed_in": "r²SCAN+rVV10", "starting_structure": "a calculated one from the Alexandria database"}, "values": {"net_doping_per_cm3": [1e+18, 1e+19, 1e+20, 1e+21], "seebeck_coefficient_microvolt_per_K": {"300 K": [-716, -518, -321, -135], "600 K": [-778, -580, -381, -182], "900 K": [-796, -598, -399, -196]}, "seebeck_coefficient_with_scattering_by_density_of_states_microvolt_per_K": {"300 K": [-652, -454, -259, -78], "600 K": [-738, -539, -341, -144], "900 K": [-770, -572, -373, -173]}, "seebeck_coefficient_by_axis_microvolt_per_K": {"a": {"300 K": [-710, -512, -314, -125], "600 K": [-769, -571, -372, -172], "900 K": [-789, -590, -392, -189]}, "c": {"300 K": [-851, -653, -458, -266], "600 K": [-851, -652, -453, -248], "900 K": [-840, -642, -443, -238]}}, "conductivity_over_relaxation_time_1e18_per_ohm_m_s": {"300 K": [0.0032, 0.032, 0.31, 2.4], "600 K": [0.0015, 0.015, 0.15, 1.3], "900 K": [0.00098, 0.0098, 0.097, 0.87]}, "conductivity_over_relaxation_time_by_axis_1e18_per_ohm_m_s": {"a": {"300 K": [0.0046, 0.045, 0.44, 3.4], "600 K": [0.0021, 0.021, 0.2, 1.7], "900 K": [0.0013, 0.013, 0.13, 1.1]}, "c": {"300 K": [0.00044, 0.0044, 0.044, 0.52], "600 K": [0.0005, 0.005, 0.05, 0.5], "900 K": [0.00042, 0.0042, 0.041, 0.4]}}, "fermi_level_above_the_conduction_band_bottom_eV": {"300 K": [-0.16, -0.1, -0.04, 0.03], "600 K": [-0.39, -0.27, -0.15, -0.02], "900 K": [-0.63, -0.45, -0.27, -0.08]}, "conductivity_mass_in_electron_masses": {"300 K": [8.8, 8.9, 9.1, 12], "600 K": [18, 18, 19, 21], "900 K": [29, 29, 29, 32]}, "seebeck_mass_in_electron_masses": {"300 K": [5.6, 5.6, 5.6, 5.3], "600 K": [4.5, 4.5, 4.5, 4.1], "900 K": [3.5, 3.5, 3.4, 3.1]}, "highest_power_factor_over_relaxation_time_1e10_W_per_m_K2_s": {"300 K": 4.9, "600 K": 4.4, "900 K": 3.4}, "doping_at_that_power_factor_per_cm3": {"300 K": 5e+20, "600 K": 8e+20, "900 K": 9e+20}, "seebeck_coefficient_at_that_power_factor_microvolt_per_K": {"300 K": -182, "600 K": -199, "900 K": -204}, "gap_of_these_bands_eV": 3.89}, "ground_state": {"method": "r²SCAN+rVV10", "program": "dft", "energy_above_hull_meV_per_atom": 24, "magnetic_order": "none"}, "notes_on_the_results": {"notes": ["The electrons are so heavy that they may hop rather than move in bands, which the calculation assumes.", "The bands have a gap of 3.89 eV, against a gap of 4.26 eV without spin–orbit coupling.", "Within 0.3 eV of their bottom, the conduction bands have minima at A (one valley). Valleys with a barrier of under 15 meV between them count as one."]}, "run_times": {"this_property": ["r²SCAN single point, 2 runs (11 atoms): 6 s (72 k-points) and 10 s (288 k-points) on 4 vCPUs (AMD EPYC).", "r²SCAN single point with band energies, 2 runs (11 atoms, 72 k-points): 6 s (bands at 4 k-points) and 8 s (bands at 68 k-points) on 4 vCPUs.", "r²SCAN+SOC single point with band energies, 2 runs (11 atoms, 72 k-points): 10 s (bands at 48 k-points) and 12 s (bands at 52 k-points) on 16 vCPUs (AMD EPYC).", "BoltzTraP2, band interpolation and Boltzmann transport (11 atoms, 4 bands, 68 irreducible k-points): 4 s on 4 vCPUs (AMD EPYC).", "BoltzTraP2, band interpolation and search for valleys (11 atoms, 4 bands, 68 irreducible k-points): 2 s on 4 vCPUs (AMD EPYC).", "Together these used 8.3 vCPU-minutes."]}}